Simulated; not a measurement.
{"formula": "Bi6Ti3TeO18", "space_group": "P1", "property": "relaxed structure and formation energy", "method": {"name": "r²SCAN", "program": "dft", "known_error": "On oxides and halides in our tests, it missed measured formation enthalpies by 0.07 eV per atom and volumes by 1% on average. Its competing phases and elements may have used any of our builds. Put on one zero, their energies agreed within 0.13 meV per atom in nine of ten, but about one magnetic run in fifty ended in another state."}, "notes": ["A learned potential took the relaxation's first steps, and DFT finished it. No distortion of lower symmetry was looked for, except any that an order of spins or orbitals brings, so the crystal may be unstable against one.", "The values with spin–orbit coupling rest on a further run, with no atom moved. All the others leave it out. In our tests on four compounds of Pb, formation energies lay 0.12 eV per atom below measured enthalpies on average without the coupling, and 0.03 below with it.", "The hull is built from a list of measured and predicted phases of these elements, in the same method. Most of those were relaxed by a learned potential and then loosely by DFT, which in a few left the potential's cell as it was.", "In our tests the cohesive energies of 22 transition metals missed by 0.4 eV per atom on average, and a compound carries its elements' errors in proportion.", "Without spin–orbit coupling, which lowers free atoms of Tl, Pb, Bi and Po, the cohesive energy is too high.", "A label such as Bi1 counts that element's sites, in the structure's order.", "Our list of phases has no other structure of this formula, so none was compared."], "structure": {"cell": {"a": 5.355, "b": 5.39, "c": 13.001, "alpha": 90.06, "beta": 101.88, "gamma": 90.17}, "sites": [["Bi", "1a", 0, 0, 0], ["Bi", "1a", 0.069, 0.4882, 0.2043], ["Bi", "1a", 0.2771, 0.4822, 0.6084], ["Bi", "1a", 0.4698, 0.5054, 0.0008], ["Bi", "1a", 0.6044, -0.0001, 0.2019], ["Bi", "1a", 0.7654, 0.0079, 0.6141], ["Ti", "1a", 0.1909, 0.0474, 0.4177], ["Ti", "1a", 0.3586, 0.0377, 0.7761], ["Ti", "1a", 0.8703, 0.5439, 0.7802], ["Te", "1a", 0.6909, 0.5577, 0.4242], ["O", "1a", 0.0495, 0.0741, 0.2794], ["O", "1a", 0.0679, 0.281, 0.7287], ["O", "1a", 0.1135, 0.7778, 0.7322], ["O", "1a", 0.2752, 0.2644, 0.098], ["O", "1a", 0.287, 0.7645, 0.0971], ["O", "1a", 0.3372, 0.0809, 0.5824], ["O", "1a", 0.3895, 0.3635, 0.4119], ["O", "1a", 0.3886, 0.0427, 0.9122], ["O", "1a", 0.4837, 0.8557, 0.4077], ["O", "1a", 0.5686, 0.3401, 0.7514], ["O", "1a", 0.6441, 0.84, 0.7543], ["O", "1a", 0.6802, 0.5479, 0.2782], ["O", "1a", 0.6973, 0.5858, 0.5755], ["O", "1a", 0.7744, 0.2676, 0.0978], ["O", "1a", 0.7858, 0.7655, 0.0991], ["O", "1a", 0.9228, 0.287, 0.4628], ["O", "1a", 0.9734, 0.5407, 0.9157], ["O", "1a", 0.9861, 0.7785, 0.452]], "relaxed_in": "r²SCAN", "before_relaxation": {"source": "a guess, made by putting other elements into another crystal's structure, and relaxing or resizing it with learned potentials", "space_group": "P1", "cell": {"a": 5.353, "b": 5.391, "c": 13.004, "alpha": 90.16, "beta": 101.83, "gamma": 90.22}, "sites": [["Bi", "1a", 0, 0, 0], ["Bi", "1a", 0.0701, 0.4907, 0.2048], ["Bi", "1a", 0.2785, 0.4858, 0.6102], ["Bi", "1a", 0.4726, 0.5061, 0.0015], ["Bi", "1a", 0.6035, 0.0025, 0.2025], ["Bi", "1a", 0.7649, 0.0123, 0.6154], ["Ti", "1a", 0.1905, 0.0484, 0.4184], ["Ti", "1a", 0.3568, 0.0392, 0.7772], ["Ti", "1a", 0.8685, 0.5462, 0.7814], ["Te", "1a", 0.6911, 0.5582, 0.4249], ["O", "1a", 0.0474, 0.0721, 0.2806], ["O", "1a", 0.0669, 0.2835, 0.7305], ["O", "1a", 0.1083, 0.7818, 0.7331], ["O", "1a", 0.2766, 0.2633, 0.0987], ["O", "1a", 0.2858, 0.7631, 0.0979], ["O", "1a", 0.3373, 0.0849, 0.583], ["O", "1a", 0.3845, 0.3667, 0.412], ["O", "1a", 0.3885, 0.0408, 0.9133], ["O", "1a", 0.4848, 0.8587, 0.4071], ["O", "1a", 0.5693, 0.3379, 0.7521], ["O", "1a", 0.637, 0.837, 0.754], ["O", "1a", 0.6841, 0.5455, 0.2787], ["O", "1a", 0.6947, 0.5883, 0.5763], ["O", "1a", 0.7761, 0.2688, 0.0985], ["O", "1a", 0.7841, 0.7671, 0.0993], ["O", "1a", 0.9196, 0.284, 0.465], ["O", "1a", 0.9708, 0.545, 0.9168], ["O", "1a", 0.9897, 0.7767, 0.4544]]}}, "values": {"formation_energy_eV_per_atom": -1.967, "energy_above_hull_meV_per_atom": 0, "cohesive_energy_eV_per_atom": 4.86, "band_gap_eV": 2.87, "gap_is_direct": false, "least_direct_gap_eV": 2.9, "density_g_per_cm3": 8.2, "volume_Å3_per_atom": 13.11, "magnetic_order": "none", "formation_energy_with_spin_orbit_eV_per_atom": -1.86, "band_gap_with_spin_orbit_eV": 2.84, "least_direct_gap_with_spin_orbit_eV": 2.87, "dimensions_of_bonding": 3, "is_polar": true, "nearest_neighbours_Å": {"Ti–O": 1.73, "Te–O": 1.89, "Bi–O": 2.19}, "neighbours": {"Bi1": "6 O at 2.19 to 2.70 Å [1 more O at 3.11 Å]", "Bi2 and Bi5": "7 O (6 at 2.20 to 2.63 and 1 at 2.96 to 2.98 Å) [more O from 3.11 Å]", "Bi3": "8 O at 2.22 to 2.82 Å [2 more O at 3.10 Å]", "Bi4": "6 O (4 at 2.22 to 2.36 and 2 at 2.67 to 2.74 Å) [2 more O at 3.12 Å]", "Bi6": "9 O at 2.25 to 2.91 Å [2 more O at 3.17 to 3.20 Å]", "Ti1": "6 O at 1.81 to 2.13 Å [TiO₆ octahedron, uneven bonds, angles 78 to 99°]", "Ti2 and Ti3": "6 O (5 at 1.73 to 2.04 and 1 at 2.51 to 2.64 Å)", "Te": "6 O at 1.89 to 1.97 Å [TeO₆ octahedron, angles 85 to 97°]", "O1 and O17": "1 Ti at 1.73 to 1.81 Å and 2 Bi at 2.42 to 2.70 Å", "O2 and O3": "2 Ti at 1.92 to 2.04 Å (143 to 144° apart) and 2 Bi at 2.37 to 2.55 Å", "O4, O5, O14 and O15": "4 Bi at 2.19 to 2.49 Å", "O6": "2 Ti at 2.13 and 2.51 Å and 2 Bi at 2.22 and 2.28 Å", "O7, O9, O16 and O18": "1 Te at 1.90 to 1.95 Å, 1 Ti at 1.91 to 2.10 Å (Te–O–Ti 147 to 155°) and 2 Bi at 2.61 to 2.98 Å", "O8": "1 Ti at 1.74 Å and 2 Bi at 2.58 and 2.74 Å", "O10": "2 Ti at 1.92 and 2.04 Å (153° apart) and 2 Bi at 2.30 and 2.88 Å", "O11": "2 Ti at 1.93 and 1.99 Å (153° apart) and 1 Bi at 2.25 Å", "O12": "1 Te at 1.89 Å and 2 Bi at 2.49 and 2.63 Å", "O13": "1 Te at 1.97 Å, 2 Bi at 2.34 and 2.44 Å and 1 Ti at 2.64 Å"}, "shortest_distances_of_other_pairs_Å": {"Bi–Ti": 3.21, "Bi–Bi": 3.61, "Ti–Ti": 3.73}, "lowest_mixture_of_other_formulas": [{"formula": "Bi6Te2O15", "space_group": "Pnma", "share_of_atoms": 0.411, "formation_energy_eV_per_atom": -1.293}, {"formula": "Bi4Ti3O12", "space_group": "Aea2", "share_of_atoms": 0.407, "formation_energy_eV_per_atom": -2.29, "structure_is_from": "the Materials Project"}, {"formula": "Bi2Ti4O11", "space_group": "C2/c", "share_of_atoms": 0.182, "formation_energy_eV_per_atom": -2.752, "structure_is_from": "the Materials Project"}], "energy_above_that_mixture_meV_per_atom": -2}, "notes_on_the_results": {"notes": ["Through its 6 to 9 O, each Bi shares faces with 0 to 2 Ti and 0 to 1 Te, edges with 3 to 6 Bi, 0 to 4 Ti and 0 to 2 Te, and corners with 2 to 3 Bi, 0 to 2 Ti and 0 to 2 Te. Through its 6 O, Ti1 shares a face with 1 Bi, edges with 3 Bi, and corners with 3 Bi, 1 Ti (Ti–O–Ti 159°) and 4 Te. Through its 6 O, Ti2 shares faces with 2 Bi, an edge with 1 Bi, and corners with 3 Bi and 5 Ti (Ti–O–Ti 143 to 159°). Through its 6 O, Ti3 shares a face with 1 Bi, edges with 3 Bi, and corners with 2 Bi, 4 Ti (Ti–O–Ti 143 to 153°) and 1 Te. Through its 6 O, Te shares a face with 1 Bi, edges with 3 Bi, and corners with 3 Bi and 5 Ti.", "The formation energy is relative to rhombohedral Bi, ω-Ti (lower in r²SCAN than its usual form), trigonal Te and O₂ molecules.", "The relaxed crystal is itself among the listed phases, one built by analogy with a form of Bi₆Ti₃WO₁₈.", "No moments survive from a start with parallel spins.", "The band gap is indirect, from a point near k = (0.35, 0.38, −0.6) to the zone-boundary point k = (0.5, −0.5, 0). At their nearest, the two edges' k-points lie 0.28 Å⁻¹ apart. The least direct gap lies at the zone-boundary point k = (0.5, −0.5, 0). Here k is in the reciprocal axes of the conventional cell.", "Without spin–orbit coupling, a wide gap in r²SCAN of an oxide of Bi is typically within about 10% of the measured edge of absorption."]}, "run_times": {"relaxation_and_ground_state": ["The learned potential PET-MAD, first guess at the structure, which DFT may not use (28 atoms): 16 s on 4 vCPUs (AMD EPYC).", "r²SCAN single point, 2 runs (28 atoms): 24 s (30 k-points, spin-polarised) and 35 s (112 k-points) on 16 vCPUs (AMD EPYC).", "r²SCAN single point (28 atoms, 24 k-points): 36 s on 4 vCPUs (AMD EPYC).", "r²SCAN relaxation (28 atoms, 30 k-points, 10 steps): 36 s on 16 vCPUs (AMD EPYC).", "r²SCAN single point with band energies, 3 runs (28 atoms, 30 k-points): from 22 s (bands at 30 k-points) to 42 s (bands at 108 k-points) on 16 vCPUs (AMD EPYC), summing to 1.7 min.", "r²SCAN+SOC single point with band energies (28 atoms, 24 k-points, bands at 12 k-points): 53 s on 16 vCPUs (AMD EPYC).", "Together these used 70 vCPU-minutes."]}}